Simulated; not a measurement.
{"formula": "MnPSe3", "space_group": "R-3", "property": "surface energy and band edges", "of": {"face": "(1 0 -1 1)", "termination": "Se, with Mn at 0.44 Å, Se at 0.88 Å, Se at 1.74 Å and P at 1.91 Å beneath it as cut"}, "method": {"name": "r²SCAN+rVV10 on a slab, with HSE06 for the band edges that are marked so", "program": "dft", "known_error": "Magnets with a gap are untested, and on ten faces of other crystals ionisation energies were on average 0.8 eV too low in r²SCAN and 0.4 eV off in HSE06, and up to 1.7 and 1.1 too low."}, "notes": ["The slab was started in the crystal's magnetic order, and no other was tried at the face.", "Layers, chains or molecules can stay where the learned potential left them, with forces under the limit, so the outer atoms' moves are unsure.", "The moments are sizes, for each element's outermost atoms, however deep those lie. Each is within a sphere whose radius is about 0.4 of its atom's shortest bond, so a change in that bond at the face changes the value by that alone.", "The cut breaks 9.1 Mn–Se (2.71 to 2.72 Å) bonds per nm², for the two new faces together.", "The slab's atoms weren't shaken in DFT, so any distortion that orders the orbitals at the face may have been missed. In our tests with a U on six faces whose ions have a choice of orbitals, shaking lowered two surface energies, by 12 and 23%.", "The slab is bare and stoichiometric. A learned potential (PET-OMat) chose its cut and starting positions, from which r²SCAN+rVV10 relaxed it, with its middle held. A reconstruction may have been missed.", "The remaining notes are on the crystal's structure and ground state.", "Without a U, the gap in r²SCAN+rVV10 of a compound with moments on an open d shell can be several times too narrow.", "r²SCAN+rVV10 can choose the wrong magnetic order, or give one to a crystal that really has none."], "structure": {"cell": {"a": 6.354, "c": 20.072}, "sites": [["Mn", "6c", 0, 0, 0.1675], ["P", "6c", 0, 0, 0.4446], ["Se", "18f", -0.0009, 0.3351, 0.2512]], "relaxed_in": "r²SCAN+rVV10", "starting_structure": "a calculated one from the Materials Project", "slab": {"atoms": 40, "thickness_A": 21.2, "surface_cell": {"a": 6.35, "b": 7.63, "gamma": 114.6}}}, "values": {"surface_energy_J_per_m2": 0.47, "ionisation_energy_eV": 5.26, "electron_affinity_eV": 3.69, "ionisation_energy_hse06_eV": 5.73, "electron_affinity_hse06_eV": 3.31, "gap_at_face_eV": 1.58, "tensile_surface_stress_averaged_over_directions_N_per_m": 0.3, "outer_atoms_move_out_from_slab_middle_A": {"Se": 0.03}, "moment_within_spheres_of_topmost_atoms_μB": {"Mn": 4.28}, "their_moment_within_spheres_in_the_crystal_μB": {"Mn": 4.38}}, "ground_state": {"method": "r²SCAN+rVV10", "program": "dft", "energy_above_hull_meV_per_atom": 0, "magnetic_order": "antiferromagnetic"}, "notes_on_the_results": {"notes": ["Another cut of this face gives 0.51 J/m²."]}, "run_times": {"this_property": ["The learned potential PET-OMat, first guess at the structure, which DFT may not use (10 atoms): 15 s on 4 vCPUs (AMD EPYC).", "The learned potential PET-OMat, screening and relaxations of candidate slabs, 3 runs (at most 96 atoms): from 37 s (1 face) to 2.7 min (13 faces) on 16 vCPUs, summing to 4.1 min.", "r²SCAN+rVV10 relaxation in a fixed cell, 10 runs (spin-polarised, cell with vacuum): from 14 s (30 atoms, 9 k-points, 2 steps) to 3.7 min (40 atoms, 12 k-points, 6 steps) on 16 vCPUs, summing to 15 min.", "r²SCAN+rVV10 single point, 16 runs (spin-polarised): from 17 s (20 atoms, 16 k-points, cell with vacuum) to 2.5 min (50 atoms, 20 k-points, cell with vacuum) on 16 vCPUs, summing to 15 min.", "r²SCAN+rVV10 single point, 4 runs (spin-polarised): from 19 s (10 atoms, 4×4×4 k-mesh) to 39 s (10 atoms, 60 k-points) on 4 vCPUs (AMD EPYC), summing to 2.0 min.", "r²SCAN+rVV10 single point with band energies, 5 runs (spin-polarised, cell with vacuum): from 38 s (30 atoms, 16 k-points, bands at 8 k-points) to 5.1 min (50 atoms, 20 k-points, bands at 20 k-points) on 16 vCPUs (AMD EPYC), summing to 15 min.", "r²SCAN+rVV10 single point with band energies (10 atoms, 36 k-points, bands at 1 k-point, spin-polarised): 18 s on 4 vCPUs (AMD EPYC).", "HSE06 single point with band energies (10 atoms, 36 k-points, bands at 3 k-points, spin-polarised): 45 s on 16 vCPUs (AMD EPYC).", "HSE06 single point, 5 runs (spin-polarised, cell with vacuum): from 12 min (20 atoms, 4 k-points) to 55 min (30 atoms, 9 k-points) on 16 vCPUs (AMD EPYC), summing to 2.7 h.", "Together these used 56 vCPU-hours.", "These runs were for 5 cuts of its faces together."]}}